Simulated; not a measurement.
{"material": "amorphous SiO₂/largely crystalline HfO₂ with an oxide layer of 50% Ga and 50% Nb", "family": "dipole layers between amorphous silica and largely crystalline hafnia", "design": {"dopant": "Ga", "codopant": "Nb", "share": 50}, "added_cations_1e14_per_cm2": {"Ga": 3.63, "Nb": 3.63}, "method": "Learned potentials made this structure. NEP89 quenched the two films, and PET-MAD relaxed them, and then, with every mass set to 25 u, melted the middle of the stack at 5000 K, held it at 3200 K for 4.5 ps, cooled it to 1400 K in 9 ps and then to 100 K, and relaxed it. r²SCAN at 500 eV (PAW, Γ point, dipole correction) then relaxed it for up to 12 steps, towards 0.12 eV/Å. Atoms tagged 0 stayed where the potentials put them, and those tagged 2 moved as one body. The undoped stacks' and crystalline oxides' values were calculated beforehand in the DFT code, with the same PAW files. A threshold shift is the vacuum step of a blank, which is the same stack with a layer of HfO₂, less this stack's.", "check_against_measurements": "This method missed its check: for six elements, differences between mean shifts were 0.32 V off, where 0.25 was allowed and predicting no change gives 0.44. That supports a large change's direction, and not its size. The other quantities are unchecked. No measured shift was compared for Ga. No measured shift was compared for Nb.", "limits": "There is no silicon channel, gate metal or fixed charge, and the layer was put at the interface by hand. The potentials have no explicit long-range electrostatics. PET-MAD's energies favour large dipoles more than r²SCAN's do, so it probably exaggerates differences between layers. The slab's free faces can set its gap. The melt's height is fixed by an assumed volume for each oxide, which the added thickness mostly repeats.", "note": "This is one small glass. Its step scatters from glass to glass by 0.6 to 1.2 V, depending on the layer, so only the mean of many is a prediction. A state's shares are as the DFT code divides it among the atoms, and another division would give other shares.", "zero_of_the_shifts": "The blank only adds HfO₂ to HfO₂, which should shift nothing, yet its vacuum step lies 0.26 ± 0.05 V from that of the stack with no layer, for an unknown cause. So the zero of these shifts is unsure by about that much, and those from the blank were mostly more negative than the measured ones. This layer's mean shift is negative from the blank and positive from the stack with no layer, so the calculation doesn't show which way it moves a threshold.", "threshold_shift_of_all_cells_V": {"mean": -0.053, "standard_error": 0.07, "cells": 127, "mean_from_the_stack_with_no_layer": 0.209}, "r2SCAN": {"vacuum_step_hafnia_less_silica_eV": -1.866, "slab_gap_eV": 3.135, "highest_filled_state_shares": {"Si": 0.0, "O": 0.94, "Hf": 0.06, "Ga": 0.0, "Nb": 0.0}, "lowest_empty_state_shares": {"Si": 0.01, "O": 0.33, "Hf": 0.03, "Ga": 0.04, "Nb": 0.6}, "threshold_shift_V": 0.705, "largest_force_left_eV_per_angstrom": 0.091, "dopants": {"Ga": {"effective_coordination_number": 4.27, "oxygen_bond_angstrom": 1.893, "share_of_its_oxygens_on_Si": 0.2, "share_of_its_oxygens_on_Hf": 0.73}, "Nb": {"effective_coordination_number": 4.89, "oxygen_bond_angstrom": 1.933, "share_of_its_oxygens_on_Si": 0.28, "share_of_its_oxygens_on_Hf": 0.5}}, "Si_O_Si_bridges": 43, "oxygens_on_one_Si": 10, "O_O_bonds": 0}, "structure_from_the_learned_potentials": {"cell_angstrom": [10.5, 10.5, 30.0], "elements": "Si Si O O Si O Si O Si Si O O O O O O Si O O Si O O Si O O O O O Si O O O O Si O O Si Si O O Si O Si Si O O Si Si O O O O O O Si O O O O O O O Si O O Si O Si Si O O Si O O O O O O Hf O Hf O O O Hf O O O O O O O Hf O O Hf O O O Hf O Hf Hf Hf Hf O Hf O Hf Hf O Hf O O O O O Hf O O Hf Hf O O Hf Hf O O O O O O O O O Hf Hf O O O Hf O Hf Hf Ga O Nb Nb Ga Nb O O O O O Nb O O O O O O O O O Ga O Ga", "tags": "010100001110000111011110010011111110011000011100010101100011100111101110222111122111211111221222111121221221211221212112212121111211122211211112111111111111111111111111", "positions_angstrom": [[4.026, 0.804, 6.409], [8.855, 4.496, 10.611], [7.85, 9.579, 5.563], [8.113, 5.858, 10.11], [6.425, 9.243, 6.321], [7.815, 1.216, 8.777], [9.622, 6.257, 6.238], [5.628, 2.714, 9.057], [5.047, 7.877, 11.056], [2.726, 2.557, 10.806], [1.794, 5.557, 12.123], [0.784, 2.546, 5.718], [5.471, 4.987, 5.77], [0.204, 5.222, 5.538], [9.85, 6.064, 7.857], [6.115, 7.612, 9.874], [6.917, 2.077, 9.827], [1.901, 10.06, 9.978], [6.724, 6.075, 7.83], [6.701, 6.192, 9.424], [10.148, 4.261, 9.692], [3.54, 3.892, 10.417], [1.869, 4.229, 13.015], [9.876, 7.841, 5.892], [8.093, 5.905, 5.729], [4.692, 9.448, 10.933], [2.8, 4.302, 5.658], [1.184, 4.244, 7.731], [7.1, 7.494, 13.384], [4.975, 0.248, 13.155], [1.498, 6.206, 9.563], [2.041, 2.049, 9.445], [7.303, 0.845, 15.029], [4.722, 4.03, 9.335], [5.675, 5.109, 10.01], [3.598, 0.368, 7.943], [8.024, 10.09, 8.687], [2.137, 6.652, 11.001], [5.764, 7.486, 12.455], [4.524, 2.376, 6.253], [1.084, 0.961, 6.022], [5.212, 10.276, 5.937], [9.383, 9.387, 6.133], [8.784, 9.663, 11.771], [9.497, 4.776, 12.042], [2.336, 10.128, 12.784], [1.238, 4.073, 6.119], [2.177, 0.593, 8.731], [4.113, 4.438, 7.91], [6.292, 1.078, 10.932], [6.049, 7.687, 5.922], [3.717, 6.977, 10.847], [2.629, 0.649, 5.541], [8.262, 9.574, 10.219], [8.328, 1.395, 13.883], [6.734, 9.429, 7.923], [9.28, 9.691, 7.738], [1.032, 0.646, 7.609], [7.849, 3.22, 10.495], [1.745, 2.925, 12.038], [1.433, 7.992, 11.505], [10.432, 10.447, 5.44], [4.257, 4.004, 6.353], [8.204, 0.454, 12.578], [5.582, 3.977, 15.481], [1.443, 9.599, 11.51], [10.374, 9.945, 11.738], [0.467, 5.274, 8.751], [4.962, 0.414, 11.555], [8.289, 8.307, 12.581], [1.112, 4.739, 18.186], [6.55, 6.152, 6.236], [5.415, 9.844, 23.748], [7.88, 8.424, 22.406], [2.865, 9.967, 23.861], [1.317, 6.545, 20.028], [1.482, 8.423, 18.251], [0.11, 1.275, 21.836], [3.694, 4.621, 15.702], [10.388, 9.995, 23.904], [9.716, 1.421, 23.551], [0.712, 4.159, 14.2], [0.142, 8.283, 21.845], [7.523, 3.306, 16.716], [9.483, 4.758, 23.418], [4.091, 7.81, 17.702], [4.209, 9.223, 15.374], [9.283, 6.604, 20.179], [9.302, 3.174, 20.141], [0.232, 4.828, 21.845], [2.976, 6.625, 23.789], [7.904, 4.572, 22.234], [5.245, 1.268, 19.683], [0.48, 3.084, 23.698], [8.349, 6.45, 23.879], [6.636, 10.029, 22.178], [6.476, 8.579, 17.983], [6.577, 10.182, 20.078], [5.315, 5.024, 21.73], [2.544, 6.529, 18.248], [5.444, 1.368, 21.942], [7.774, 6.646, 18.644], [4.12, 8.307, 23.3], [1.809, 3.08, 22.172], [8.024, 10.035, 18.333], [2.632, 8.334, 21.885], [1.521, 10.03, 22.255], [1.232, 10.096, 20.233], [4.171, 1.121, 23.552], [10.336, 1.378, 19.772], [7.982, 2.97, 13.74], [9.542, 8.1, 23.456], [0.289, 6.51, 23.76], [6.67, 7.082, 20.294], [2.71, 4.872, 21.945], [1.312, 3.003, 20.094], [5.697, 1.811, 24.56], [4.846, 4.614, 19.702], [9.565, 10.334, 16.85], [8.567, 3.03, 24.26], [6.846, 6.399, 22.362], [10.377, 4.878, 19.798], [7.955, 0.94, 22.83], [3.989, 6.547, 19.834], [4.239, 5.008, 23.454], [7.805, 3.306, 18.698], [9.222, 5.043, 15.464], [5.154, 8.604, 21.602], [3.786, 4.907, 17.898], [3.396, 3.085, 23.623], [4.222, 1.529, 15.355], [6.317, 2.92, 20.047], [10.317, 2.813, 16.742], [5.468, 6.837, 23.736], [2.65, 1.216, 22.031], [1.603, 6.534, 22.191], [6.086, 2.0, 15.992], [9.295, 10.012, 19.929], [5.928, 4.363, 24.24], [3.844, 2.733, 19.284], [5.088, 8.281, 19.544], [9.035, 8.204, 18.216], [10.446, 8.28, 19.692], [6.757, 2.878, 23.32], [2.254, 10.061, 18.667], [6.146, 1.153, 17.843], [0.503, 4.501, 16.122], [3.486, 0.071, 14.396], [2.238, 3.023, 18.319], [5.463, 7.835, 16.168], [6.473, 4.986, 18.744], [8.972, 4.985, 18.278], [2.269, 3.274, 16.426], [6.679, 8.293, 14.749], [7.455, 5.936, 13.866], [0.211, 1.022, 16.091], [1.89, 5.896, 16.182], [8.67, 1.451, 18.57], [3.973, 10.119, 19.27], [1.79, 0.244, 15.475], [4.567, 6.474, 15.434], [3.241, 4.234, 13.842], [1.349, 1.162, 18.157], [9.868, 1.247, 14.437], [6.936, 6.489, 16.71], [8.848, 4.592, 13.651], [3.767, 1.422, 11.22], [7.218, 4.956, 15.772]]}, "structure_after_r2SCAN": {"cell_angstrom": [10.5, 10.5, 30.0], "elements": "Si Si O O Si O Si O Si Si O O O O O O Si O O Si O O Si O O O O O Si O O O O Si O O Si Si O O Si O Si Si O O Si Si O O O O O O Si O O O O O O O Si O O Si O Si Si O O Si O O O O O O Hf O Hf O O O Hf O O O O O O O Hf O O Hf O O O Hf O Hf Hf Hf Hf O Hf O Hf Hf O Hf O O O O O Hf O O Hf Hf O O Hf Hf O O O O O O O O O Hf Hf O O O Hf O Hf Hf Ga O Nb Nb Ga Nb O O O O O Nb O O O O O O O O O Ga O Ga", "tags": "010100001110000111011110010011111110011000011100010101100011100111101110222111122111211111221222111121221221211221212112212121111211122211211112111111111111111111111111", "positions_angstrom": [[4.026, 0.804, 6.409], [8.853, 4.484, 10.596], [7.85, 9.579, 5.563], [8.116, 5.853, 10.114], [6.425, 9.243, 6.321], [7.815, 1.216, 8.777], [9.622, 6.257, 6.238], [5.628, 2.714, 9.057], [5.02, 7.896, 10.999], [2.715, 2.564, 10.77], [1.75, 5.565, 12.051], [0.784, 2.546, 5.718], [5.471, 4.987, 5.77], [0.204, 5.222, 5.538], [9.85, 6.064, 7.857], [6.121, 7.619, 9.855], [6.914, 2.075, 9.816], [1.875, 10.068, 9.972], [6.724, 6.075, 7.83], [6.704, 6.192, 9.42], [10.177, 4.271, 9.722], [3.54, 3.896, 10.41], [1.839, 4.232, 12.927], [9.876, 7.841, 5.892], [8.093, 5.905, 5.729], [4.684, 9.471, 10.91], [2.8, 4.302, 5.658], [1.184, 4.244, 7.731], [7.022, 7.496, 13.327], [4.962, 0.304, 13.138], [1.493, 6.244, 9.518], [2.038, 2.059, 9.413], [7.288, 0.76, 15.058], [4.728, 4.034, 9.331], [5.675, 5.115, 10.012], [3.598, 0.368, 7.943], [8.024, 10.09, 8.687], [2.124, 6.676, 10.953], [5.687, 7.497, 12.414], [4.524, 2.376, 6.253], [1.084, 0.961, 6.022], [5.212, 10.276, 5.937], [9.383, 9.387, 6.133], [8.749, 9.613, 11.754], [9.443, 4.691, 12.066], [2.288, 10.174, 12.749], [1.238, 4.073, 6.119], [2.177, 0.593, 8.731], [4.113, 4.438, 7.91], [6.287, 1.094, 10.932], [6.049, 7.687, 5.922], [3.695, 7.002, 10.77], [2.629, 0.649, 5.541], [8.242, 9.552, 10.206], [8.24, 1.335, 13.86], [6.734, 9.429, 7.923], [9.28, 9.691, 7.738], [1.032, 0.646, 7.609], [7.852, 3.213, 10.475], [1.697, 2.918, 11.976], [1.436, 8.004, 11.504], [10.432, 10.447, 5.44], [4.257, 4.004, 6.353], [8.137, 0.374, 12.576], [5.483, 4.04, 15.392], [1.403, 9.606, 11.487], [10.333, 9.918, 11.737], [0.467, 5.274, 8.751], [4.95, 0.435, 11.535], [8.252, 8.243, 12.531], [0.988, 4.83, 18.045], [6.55, 6.152, 6.236], [5.22, 9.947, 23.595], [7.686, 8.528, 22.252], [2.67, 10.071, 23.708], [1.144, 6.64, 19.874], [1.33, 8.5, 18.101], [-0.085, 1.375, 21.68], [3.607, 4.671, 15.585], [10.193, 10.099, 23.751], [9.522, 1.524, 23.398], [0.713, 4.152, 14.137], [-0.052, 8.382, 21.694], [7.403, 3.352, 16.636], [9.289, 4.862, 23.266], [3.947, 7.876, 17.565], [4.152, 9.296, 15.297], [9.119, 6.708, 20.051], [9.16, 3.271, 20.012], [0.04, 4.931, 21.7], [2.781, 6.728, 23.636], [7.71, 4.676, 22.082], [5.079, 1.341, 19.513], [0.285, 3.187, 23.545], [8.155, 6.554, 23.726], [6.441, 10.132, 22.025], [6.321, 8.656, 17.847], [6.396, 10.266, 19.93], [5.132, 5.107, 21.586], [2.396, 6.612, 18.093], [5.25, 1.472, 21.79], [7.624, 6.748, 18.535], [3.925, 8.41, 23.147], [1.615, 3.183, 22.019], [7.871, 10.133, 18.166], [2.438, 8.438, 21.732], [1.326, 10.134, 22.102], [1.055, 10.183, 20.077], [3.977, 1.224, 23.399], [10.16, 1.462, 19.616], [7.746, 2.886, 13.722], [9.347, 8.203, 23.303], [0.095, 6.614, 23.607], [6.495, 7.193, 20.165], [2.515, 4.976, 21.792], [1.146, 3.103, 19.943], [5.502, 1.914, 24.407], [4.684, 4.694, 19.559], [9.518, 10.437, 16.795], [8.372, 3.134, 24.107], [6.651, 6.502, 22.209], [10.228, 4.98, 19.643], [7.76, 1.044, 22.677], [3.813, 6.628, 19.701], [4.044, 5.111, 23.301], [7.66, 3.414, 18.611], [9.104, 5.021, 15.33], [4.96, 8.707, 21.457], [3.671, 4.998, 17.758], [3.201, 3.188, 23.47], [4.138, 1.627, 15.254], [6.141, 2.988, 19.898], [10.214, 2.88, 16.67], [5.273, 6.94, 23.583], [2.455, 1.32, 21.878], [1.408, 6.638, 22.038], [6.033, 2.045, 15.828], [9.121, 10.099, 19.771], [5.733, 4.467, 24.087], [3.68, 2.814, 19.144], [4.917, 8.366, 19.402], [8.877, 8.295, 18.059], [10.277, 8.376, 19.532], [6.562, 2.981, 23.168], [2.093, 10.134, 18.51], [5.964, 1.196, 17.673], [0.407, 4.55, 15.978], [3.419, 0.144, 14.327], [2.08, 3.096, 18.192], [5.35, 7.883, 16.052], [6.336, 5.084, 18.664], [8.824, 5.09, 18.149], [2.166, 3.328, 16.315], [6.619, 8.326, 14.671], [7.298, 5.922, 13.796], [0.152, 1.103, 16.008], [1.786, 5.959, 16.036], [8.474, 1.544, 18.463], [3.797, 10.197, 19.135], [1.744, 0.307, 15.446], [4.453, 6.534, 15.294], [3.225, 4.239, 13.722], [1.217, 1.25, 18.041], [9.805, 1.324, 14.348], [6.803, 6.537, 16.614], [8.59, 4.528, 13.572], [3.743, 1.425, 11.196], [7.102, 5.003, 15.707]]}, "run_times": ["melt and quench of 2 cells with the learned potential PET-MAD, 64 runs (168 atoms): 3,096 to 5,842 s each on 4 vCPUs (AMD EPYC, Intel Xeon).", "r²SCAN relaxation, 127 runs (168 atoms): 116 to 860 s each on 16 vCPUs (AMD EPYC, Intel Xeon).", "HSE06 single point, 4 runs (168 atoms): 423 to 811 s each on 16 vCPUs (AMD EPYC, Intel Xeon)."]}